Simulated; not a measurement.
{"title": "The binding of Al–C pairs in Mo", "host": {"structure": "body-centred cubic", "space_group": "Im-3m (229)", "sites_in_the_supercell": 108, "its_shortest_side_Å": 13.4}, "method": "Plane-wave PAW DFT in VASP 6.6.1, at 0 K and with no zero-point energy, in one periodic supercell of the ideal crystal. The learned potential PET-MAD proposed starts, and r²SCAN relaxed them. PBEsol and RPBE are single points on those structures, scaled to each one's own volume, and might themselves prefer others. All three share r²SCAN's corrections for a denser k-mesh and for elastic images. Relaxations were at a fixed lattice, at 420 eV on a 2×2×2 Γ-centred mesh. The pairs' began shaken, and any symmetry that they nearly ended with was then made exact. The guests' values are from final single points at 500 eV, on a 3×3×3 Γ-centred mesh, with Gaussian smearing of 0.2 eV extrapolated to none. The denser mesh is 5×5×5 Γ-centred, with r²SCAN's density held, so VASP warns of its stress and forces, which aren't used. The potential relaxed 37 placings of the pair, and r²SCAN 4 of those: the nearest few, and the potential's lowest. So a lower form, or a bound one further apart, can have been missed. Of the forms that the potential's lowest led to, 1 lay over 0.12 eV above r²SCAN's lowest at the relaxations' settings, and went no further. Sites are compared without the correction for images, with a replaced atom going to the bulk. No run with a guest had spin.", "definitions": "A binding energy is the total energy of the two lone guests' cells, less that of the pair's cell and the perfect one, so it's positive where they attract. It's corrected for each cell's elastic energy with its periodic images, by point dipoles in an anisotropic continuum, from r²SCAN's stresses and stiffness in all three methods. Each guest is on the site that r²SCAN found lowest for it alone, of those listed as tried, and may shift in a pair. Only the lowest place of each sort is given, and another, such as a second kind of void, can lie within 0.03 eV. The host lacks only the atoms that the guests replace. No further vacancy, antisite or third guest takes part, and nothing precipitates, though any of those may lie far lower. Spins are collinear, with no spin–orbit coupling. A relaxation volume is that by which the free crystal would swell, and a moment is that in the atom's own sphere. A guest's neighbours are the host's atoms up to 0.35 Å beyond its nearest. A lone guest's offset of under 0.1 Å from its site may only be left from a shaken start.", "lab_check": "Pairs of a substitutional and an interstitial guest missed our mark against measurements. For O with Ti, V and Ta in Nb, r²SCAN binds too weakly by 0.19, 0.14 and 0.24 eV (27, 25 and 80%), so its mean error is 37% of their mean binding, where the mark was 30%. The signs and the order are right. Those measurements (Lauf and Altstetter, Acta Metall. 27, 1979) rest on a model of trapping in alloys of a few per cent. No other host, and no interstitial but O, was checked.", "known_errors": "The cell's size is probably the largest error. Going from 108 to 256 atoms moved r²SCAN's binding energy of the closest pair by 0.004 eV (2%) for Al–Al in Cu and 0.005 (10%) for Cu–Cu in Al, but by 0.08 (48%) for Ti–O in Al, whose greatest fell by 0.06 (60%). So one of under about 0.1 eV may be the cell's, even where the methods agree. Relaxing at the coarser settings can leave 0.02 eV, which is 20% of a weak binding of 0.1 eV. In five cases, denser meshes moved r²SCAN's by up to 0.024 eV (at most 14% of a case's largest), and the other two methods', with the shared correction, by up to 0.04 (at most 42%). In two, a higher cutoff with harder datasets moved them by up to 0.008 eV (5%). Those tests moved a lone guest's relaxation volume by up to 1.3 Å³ (20%). A harder search with the same potential, from another seed, found no lower pair in 6 of 6 cases. All these tests were in Al or Cu, but for one of the self-consistent mesh in Mo. Halving the smearing moves a binding energy by 0.005 eV on average (5% of a weak one), and by up to 0.025. No second code has repeated these values.", "host's_volume_per_atom_Å³": {"r²SCAN": 15.7, "PBEsol": 15.36, "RPBE": 16.04}, "lone_guests_in_r²SCAN": {"Al": {"site": "in place of Mo", "neighbours_Å": "8 Mo at 2.76", "off_its_site_Å": 0.0, "Bader_charge": 1.05, "relaxation_volume_Å³": -1.1, "principal_elastic_dipoles_eV": [-1.8, -1.8, -1.8]}, "C": {"site": "between the sites", "other_sites_tried_eV_above_it": {"off-centre in a vacancy of Mo": 1.43}, "neighbours_Å": "2 Mo at 1.95, 4 Mo at 2.18", "Bader_charge": -1.49, "relaxation_volume_Å³": 8.7, "principal_elastic_dipoles_eV": [8.5, 8.5, 27.2]}}, "pairs": [{"distance_Å": 1.9, "binding_energy_eV": {"r²SCAN": 0.456, "PBEsol": 0.405, "RPBE": 0.347}, "of_which_the_corrections_eV": {"for_images": -0.018, "to_the_densest_mesh": -0.06}, "r²SCAN": {"shared_neighbours": 4, "change_in_relaxation_volume_Å³": -2.1, "host's_largest_move_Å": 0.33, "Al": {"neighbours_Å": "4 Mo at 2.61, 1 Mo at 2.80, 4 Mo at 2.90", "off_its_site_Å": 0.37, "Bader_charge": 1.63}, "C": {"neighbours_Å": "1 Mo at 1.96, 4 Mo at 2.17", "Bader_charge": -1.83}}}, {"distance_Å": 2.22, "binding_energy_eV": {"r²SCAN": -0.287, "PBEsol": -0.309, "RPBE": -0.293}, "of_which_the_corrections_eV": {"for_images": -0.005, "to_the_densest_mesh": -0.026}, "r²SCAN": {"shared_neighbours": 4, "change_in_relaxation_volume_Å³": 0.3, "host's_largest_move_Å": 0.36, "Al": {"neighbours_Å": "4 Mo at 2.77, 2 Mo at 2.78, 2 Mo at 2.94, 2 Mo at 3.07", "off_its_site_Å": 0.03, "Bader_charge": 1.25}, "C": {"neighbours_Å": "2 Mo at 1.93, 2 Mo at 2.17, 1 Mo at 2.18", "Bader_charge": -1.66}}}, {"distance_Å": 3.53, "binding_energy_eV": {"r²SCAN": 0.154, "PBEsol": 0.15, "RPBE": 0.137}, "of_which_the_corrections_eV": {"for_images": -0.004, "to_the_densest_mesh": -0.025}, "r²SCAN": {"shared_neighbours": 2, "change_in_relaxation_volume_Å³": 0.0, "host's_largest_move_Å": 0.38, "Al": {"neighbours_Å": "2 Mo at 2.75, 2 Mo at 2.76, 2 Mo at 2.77, 2 Mo at 2.78", "off_its_site_Å": 0.01, "Bader_charge": 1.04}, "C": {"neighbours_Å": "2 Mo at 1.95, 2 Mo at 2.17, 2 Mo at 2.19", "Bader_charge": -1.49}}}], "greatest_binding_energy_of_these_eV": {"r²SCAN": 0.456, "PBEsol": 0.405, "RPBE": 0.347}, "the_methods'_agreement": {"the_closest_form": "attracts in r²SCAN, PBEsol and RPBE", "each_method's_lowest_form": "attracts in r²SCAN, PBEsol and RPBE", "methods_that_prefer_another_form_than_r²SCAN's_by_over_0.02_eV": "none"}, "pairing_constant": {"about": "The number of pairs over the product of the lone guests' numbers, all three counted per host atom, in a dilute solution at equilibrium. It's summed over the listed forms that bind, each by its number of orientations, and has no vibrational or magnetic entropy, so it's good only to an order of magnitude at best. It's less sure where a lone guest rattles on its site, as F does in Cu, whose 24 orientations could as well count as one. The guests may not move fast enough to reach it.", "log10_at_100_°C": {"r²SCAN": 6.5, "PBEsol": 5.8, "RPBE": 5.0}, "log10_at_400_°C": {"r²SCAN": 3.7, "PBEsol": 3.4, "RPBE": 2.9}}, "atoms_near_r²SCAN's_lowest_pair_Å": "Al 0.00 0.00 0.00; C 0.00 -1.90 0.00; Mo 0.00 -3.86 0.00; Mo -1.53 -1.92 1.53; Mo 1.53 -1.92 -1.53; Mo 1.53 -1.92 1.53; Mo -1.53 -1.92 -1.53; Mo 1.62 1.27 1.62; Mo -1.62 1.27 1.62; Mo -1.62 1.27 -1.62; Mo 1.62 1.27 -1.62; Mo 0.00 2.80 0.00; Mo 3.14 -0.34 0.00; Mo -3.14 -0.34 0.00; Mo 0.00 -0.34 3.14; Mo 0.00 -0.34 -3.14", "doubts": ["Some of these results are doubtful; see the notes after them."], "notes_on_the_results": {"doubts": ["r²SCAN's binding energy is still +0.15 eV in the farthest form, so further shells, and the guests' periodic images, may matter too."]}, "run_times": ["a reference's energy against its size, by r²SCAN in VASP (1 atoms): 62 s on 32 vCPUs (AMD EPYC).", "a reference's energy against its size, by PBEsol in VASP (1 atoms): 46 s on 32 vCPUs (AMD EPYC).", "a reference's energy against its size, by RPBE in VASP (1 atoms): 48 s on 32 vCPUs (AMD EPYC).", "a relaxation by r²SCAN at the quick settings, in VASP, 10 runs (108 to 109 atoms): 2,053 to 13,450 s each on 32 vCPUs (AMD EPYC, Intel Xeon).", "the strained host, for its stiffness, by r²SCAN in VASP, 6 runs (1 atoms): 311 to 1,766 s each on 32 vCPUs (AMD EPYC).", "tests of the perfect cell for a distortion and a moment, by r²SCAN in VASP (108 atoms): 12,443 s on 32 vCPUs (AMD EPYC).", "a single point by r²SCAN at the final settings, and on a denser mesh with its density held, in VASP, 7 runs (108 to 109 atoms): 3,235 to 19,050 s each on 32 vCPUs (AMD EPYC, Intel Xeon).", "a search with the learned potential PET-MAD, 6 runs: 36 to 102 s each on 8 vCPUs (AMD EPYC).", "a single point by PBEsol at the final settings, in VASP, 6 runs (108 to 109 atoms): 824 to 1,949 s each on 32 vCPUs (AMD EPYC, Intel Xeon).", "a single point by RPBE at the final settings, in VASP, 6 runs (108 to 109 atoms): 578 to 2,721 s each on 32 vCPUs (AMD EPYC, Intel Xeon)."]}